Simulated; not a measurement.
{"formula": "NaBr", "space_group": "Fm-3m", "property": "a U for most anions' p and metals' d shells, and the gap", "method": {"name": "ACBN0, starting from the crystal as relaxed in r²SCAN+rVV10", "program": "Octopus 16.4; Quantum ESPRESSO 7.5", "run_in": "PBEsol+U by ACBN0", "as_run": ["Octopus calculated a U, less its J, for each shell below, from its own orbitals and occupations by ACBN0, self-consistently in PBEsol, without spin or spin–orbit coupling and with no atom moved."], "by_quantity": ["band gap: PBEsol with ACBN0's U's"], "in_general": "ACBN0 gives most anions' p shells and most metals' filled or filling d shells a U, from their Hartree–Fock energy, self-consistently in PBEsol without spin–orbit coupling. Its orbitals aren't orthogonalised, which can change gaps by 1 eV. A magnet starts from its ground state's order, and its orbitals' states aren't searched. On 67 crystals, four magnetic, our tests missed measured gaps by 0.5 eV on average, and by up to 2.4. Octopus calculates the U's and the bands, and Quantum ESPRESSO checks the gap with the same U's. Our own scripts read the gaps from them."}, "notes": ["Octopus calculated a U, less its J, for each shell below, from its own orbitals and occupations by ACBN0, self-consistently in PBEsol, without spin or spin–orbit coupling and with no atom moved.", "Hubbard U: Br 4p 6.67 eV. No other shell gets one. A state counts towards a U by its share on that shell, so the U is smaller, often by half, where the shell's band mixes with another.", "The band edges were sought on the k-mesh, and at the ground state's own edges and nearest valleys."], "structure": {"cell": {"a": 5.897}, "sites": [["Na", "4a", 0, 0, 0], ["Br", "4b", 0.5, 0.5, 0.5]], "relaxed_in": "r²SCAN+rVV10", "starting_structure": "a measured one from the Crystallography Open Database"}, "values": {"band_gap_by_ACBN0_in_eV": 6.78, "mean_U_of_the_most_electronegative_anion's_p_shell_by_ACBN0_in_eV": 6.7}, "notes_on_the_results": {"notes": ["Band gap: those U's give 6.78 eV (Quantum ESPRESSO, which checks it, gives 6.81 eV). It is direct. In plain PBEsol, on the same structure, the gap is 4.10 eV."]}, "run_times": {"this_calculation": ["Octopus, PBEsol ACBN0 self-consistent DFT+U ground state with a second run without U (2 atoms, 4×4×4 k-mesh, 26×26×26 real-space grid): 68 s on 16 vCPUs (AMD EPYC)."]}}